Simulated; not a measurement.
{"formula": "Ru3IrO8", "space_group": "Immm", "property": "magnetic ordering temperature, exchange couplings and magnons", "method": {"name": "r²SCAN linear response, with a classical Monte Carlo", "program": "The DFT code and UppASD 6.0.2"}, "notes": ["These values belong to the calculated collinear order, which may well not be the real one, and another order would have others.", "The spins are turned slightly, with all the electrons free to relax, and the energy is mapped on E = −Σ J e·e over pairs of unit vectors, so a positive J favours parallel spins.", "The model leaves out anisotropy, which can hold a collinear order against a small gain.", "The Curie–Weiss temperature is much rougher than an ordering temperature, and can have the wrong sign where couplings compete.", "A coupling's neighbours are the number of such pairs that an atom of its first site has, on average.", "An element's sites are numbered as they come in the structure.", "The values leave out spin–orbit coupling.", "The remaining notes are on the crystal's structure and ground state.", "Without a U, r²SCAN can turn an insulating oxide or halide with moments into a metal.", "The magnetic orders were compared without spin–orbit coupling, which is strong on Ru, and can change which is lowest.", "r²SCAN can give a metal moments that are too large, or that the real one lacks, and can choose the wrong order."], "caution": "Some of these results are doubtful; see the notes after them.", "values": {"curie_temperature_K": null, "mean_field_temperature_K": 370, "curie_weiss_temperature_K": -330, "model_keeps_the_order": false, "magnon_bandwidth_meV": null, "mean_spins_with_what_they_induce_μB": {"Ru1": 0.91, "Ru2": 0.7}, "chief_couplings": [{"pair": "Ru2–Ru2", "distance_Å": 3.12, "neighbours": 1, "spins": "parallel", "J_meV": -22.5}, {"pair": "Ru2–Ru2", "distance_Å": 3.14, "neighbours": 1, "spins": "parallel", "J_meV": -29.2}, {"pair": "Ru2–Ru2", "distance_Å": 6.34, "neighbours": 2, "spins": "parallel", "J_meV": 6.4}, {"pair": "Ru2–Ru2", "distance_Å": 6.34, "neighbours": 2, "spins": "parallel", "J_meV": 2.0}, {"pair": "Ru2–Ru2", "distance_Å": 7.07, "neighbours": 6, "spins": "parallel", "J_meV": 4.3}, {"pair": "Ru2–Ru2", "distance_Å": 7.07, "neighbours": 2, "spins": "parallel", "J_meV": 1.1}, {"pair": "Ru1–Ru2", "distance_Å": 3.54, "neighbours": 8, "spins": "opposed", "J_meV": -16.8}, {"pair": "Ru1–Ru2", "distance_Å": 5.67, "neighbours": 4, "spins": "opposed", "J_meV": 2.5}, {"pair": "Ru1–Ru2", "distance_Å": 5.67, "neighbours": 4, "spins": "opposed", "J_meV": 0.6}, {"pair": "Ru1–Ru1", "distance_Å": 6.34, "neighbours": 2, "spins": "parallel", "J_meV": 6.2}, {"pair": "Ru1–Ru1", "distance_Å": 6.34, "neighbours": 2, "spins": "parallel", "J_meV": -0.3}]}, "structure": {"cell": {"a": 6.259, "b": 6.347, "c": 6.341}, "sites": [["Ru", "2a", 0, 0, 0], ["Ru", "4f", 0.2507, 0.5, 0], ["Ir", "2b", 0, 0.5, 0.5], ["O", "4i", 0, 0, 0.3058], ["O", "4j", 0.5, 0, 0.3061], ["O", "8n", 0.2496, 0.1941, 0]], "relaxed_in": "r²SCAN", "starting_structure": "an ordered model of a disordered alloy, made by putting other elements into a structure from the Materials Project or the Crystallography Open Database and relaxing it with the learned potential PET-OMat"}, "ground_state": {"method": "r²SCAN", "program": "dft", "energy_above_hull_meV_per_atom": 0, "magnetic_order": "ferrimagnetic"}, "notes_on_the_results": {"notes": ["An oxide or a halide without a gap is often a false metal, whose couplings can be far from the real crystal's.", "In this calculation it is a metal. The moment on Ir (0.25 μB) counts as induced, and not as a spin. Induced moments are by Hirshfeld's partitioning.", "All of one atom's couplings add up to: Ru1 +133, Ru2 +68.7 meV. In such a sum each counts as positive where it favours this order. The model fades them out between 12 and 24 Å, and each sum is of the faded ones, though the chief couplings are given whole. In the model, parallel spins lie 85 meV per spin above this order, with the structure held.", "Cooled in UppASD, the model ends in a spiral or canted state, 0.09 meV per spin below this order. That gain is 0.2% of the cooled state's energy. In that state the Ru2–Ru2 pairs at 3.12 Å that are parallel in this order have a mean cosine of +0.87, and the Ru1–Ru2 pairs at 3.54 Å that are opposed in this order have a mean cosine of −0.98.", "In a classical Monte Carlo (UppASD) the cooled state orders at 225 K, against 370 K in mean field. Since that state isn't the collinear order that was calculated, only the mean-field figure, which is nearly the same for both, is given as a value. Moments this small change their size as they turn, which the model leaves out, so the temperatures may be wrong by a factor of two or more. In a ferrimagnet the Curie–Weiss temperature describes only the susceptibility far above the transition, and says little about the transition itself.", "The response is on a k-mesh of 729 points, with a smearing of 0.1 eV.", "A metal's distant couplings converge slowly. In our test on 142 metals of up to 16 atoms, by the force theorem, a k-mesh 1.5 times as fine, with the couplings faded out by 36 Å, changed the mean-field temperature by a median 1%. It changed those stiffnesses and magnon speeds that we would give as values by a median 3%, and one in ten by over 14%, and it reversed the order's stability against small turns in 9 of the metals."]}, "run_times": {"this_property": ["r²SCAN single point (12 atoms, 108 k-points, spin-polarised, light settings): 8 s on 4 vCPUs (AMD EPYC).", "r²SCAN single point with exchange couplings (12 atoms, 9×9×9 k-mesh, spin-polarised): 13 min on 8 vCPUs (Intel Xeon).", "UppASD, classical Heisenberg Monte Carlo temperature scan with the model's ground state (3 spins and 2,075 couplings per cell, supercells of some thousands of spins): 22 min on 4 vCPUs (AMD EPYC).", "Together these used 3.2 vCPU-hours."]}}